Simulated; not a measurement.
{"formula": "Ca2LaNi9", "space_group": "R-3m", "property": "magnetocrystalline anisotropy and orbital moments", "method": {"name": "r²SCAN with spin–orbit coupling, in the projected form, by second variation, summed by tetrahedra, without the spins' canting", "program": "dft", "known_error": "On 20 ferromagnetic metals in our tests, given their measured structures and orders, it had the measured easy direction for 16 and the anisotropy constant within a factor of two for 10, but another order can reverse its sign. r²SCAN has no unique form for spins that can tilt. On 60 random magnets with small cells, in the DFT code but with smearing, older PAW data and coarser k-meshes, the spin–orbit part in its multicollinear form, which we trust less, differed from the projected form's by a median of 21%, and had the other sign for 6."}, "notes": ["These values belong to the calculated collinear order, which may well not be the real one, and another order would have others.", "The anisotropy is for 0 K, and includes the dipolar energy. We haven't tested the orbital moments against measurements.", "An element's sites are numbered as they come in the structure."], "caution": "Some of these results are doubtful; see the notes after them.", "values": {"anisotropy_constant_MJ_per_m3": -0.0068, "anisotropy_energy_meV_per_magnetic_atom": -0.0008, "easy_plane_at_right_angles_to": "c", "direction_is_clear_of_the_k_point_error": false, "spin_magnetisation_T": 0.16, "orbital_moments_μB": {"spins along c": {"La": -0.006, "Ni1": 0.015, "Ni2": 0.022, "Ni3": 0.027}, "spins along a": {"La": -0.005, "Ni1": 0.019, "Ni2": 0.026, "Ni3": 0.028}}}, "structure": {"cell": {"a": 4.988, "c": 24.218}, "sites": [["Ca", "6c", 0, 0, 0.1419], ["La", "3a", 0, 0, 0], ["Ni", "3b", 0, 0, 0.5], ["Ni", "6c", 0, 0, 0.3324], ["Ni", "18h", 0.1655, 0.8345, 0.4146]], "relaxed_in": "r²SCAN", "starting_structure": "a calculated one from the Open Quantum Materials Database"}, "ground_state": {"method": "r²SCAN", "program": "dft", "energy_above_hull_meV_per_atom": 0, "magnetic_order": "ferromagnetic", "kind_of_order_is_decided_in_this_method": false}, "notes_on_the_results": {"notes": ["Spin–orbit coupling is added to the collinear state by second variation. In r²SCAN the spin moments within atomic spheres are Ca −0.05, La −0.07, Ni1 0.25, Ni2 0.36, Ni3 0.38 μB.", "The spins come out lying in the plane at right angles to c. Along c they cost 0.0008 meV per magnetic atom more, so K = −0.0068 MJ/m³, to within about 0.0087 from the k-points and how they are summed. K is too near its error, so which direction is easier isn't settled.", "In meV per magnetic atom, the energy along a less that along c is made of −0.0002 from spin–orbit coupling in second variation with smearing, −0.0009 from removing the smearing and +0.0002 from the dipolar fields between the atoms (without a sample's shape). Half the change in each element's spin–orbit energy is Ca −0.0001, La +0.0012, Ni −0.0012. That splits what two elements cause together equally between them, and would add up to the first part if second order were exact. The shares leave out what removing the smearing adds, so they are at best a rough guide to which element causes the anisotropy.", "Orbital moments are means over a site's atoms, projected on orthogonalised (Löwdin) atomic orbitals, in second variation, and positive where parallel to the atom's spin.", "The anisotropy field 2|K|/M would be 0.104 T, but no field, magnetic hardness or energy product is given as a value, since K's sign isn't settled.", "The elements' parts nearly cancel, so second variation may be far off a self-consistent result.", "The dipolar part is summed over the spin density of the run without spin–orbit coupling. It leaves out each atom's field on itself, taking an atom to be all the points that lie nearest to it.", "In its projected form, r²SCAN sees the spin density only along the direction that is being tested, so a tilt of the spins away from that direction has no exchange field. Symmetry lets the spins cant when they lie along some of these directions. The projected form leaves out the energy of that canting, which can exceed the whole anisotropy, and reverse its sign.", "The finest k-mesh has 2,048 points. The directions' energies are summed on it by tetrahedra, which have no smearing but converge more slowly with the k-mesh. The density, the spin and orbital moments and the elements' shares have a Gaussian smearing of 0.1 eV. The PAW data and the cutoff, of 528 eV, are the defaults of the DFT code.", "The remaining notes are on the crystal's structure and ground state.", "The magnetic order is undecided, since the lowest states are too close to rank with confidence. DFT often gives a metal weak moments that the real one lacks, so this one's may not be real."]}, "run_times": {"this_property": ["r²SCAN single point (12 atoms, 256 k-points, spin-polarised): 57 s on 4 vCPUs (Intel Xeon).", "NumPy and SciPy, dipolar sum over the spin density: 11 s on 4 vCPUs (Intel Xeon).", "r²SCAN single point with force-theorem magnetic anisotropy, continued from the converged state (12 atoms, 256 k-points, 2,048-point k-mesh for the non-self-consistent bands, spin-polarised): 10 min on 4 vCPUs (Intel Xeon).", "Together these used 45 vCPU-minutes."]}}